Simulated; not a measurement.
{"formula": "Cd2GeI6", "space_group": "R-3m", "property": "relaxed structure and formation energy", "method": {"name": "r²SCAN+rVV10", "program": "our DFT code", "known_error": "On layered crystals in our tests, it missed measured formation enthalpies by 0.08 eV per atom and volumes by 1.9% on average. Its competing phases and elements may have used any of our builds. Put on one zero, their energies agreed within 0.13 meV per atom in nine of ten, but about one magnetic run in fifty ended in another state."}, "notes": ["A learned potential took the relaxation's first steps, and DFT finished it. No distortion of lower symmetry was looked for, except any that an order of spins or orbitals brings, so the crystal may be unstable against one.", "The values with spin–orbit coupling rest on a further run, with no atom moved. All the others leave it out. In our tests on six compounds, our DFT code and VASP differed by 0.01 eV per atom on average in the coupling's effect on the formation energy.", "The hull is built from a list of measured and predicted phases of these elements, in the same method. Most of those were relaxed by a learned potential and then loosely by DFT, which in a few left the potential's cell as it was.", "A label such as I1 counts that element's sites, in the structure's order.", "Through its 6 I, Cd shares edges with 6 Cd. Through its 6 I, Ge shares edges with 6 Ge.", "The formation energy is relative to hcp Cd, diamond Ge and solid I₂.", "The gap of a halide in r²SCAN+rVV10 is typically 25 to 35% too narrow, by our tests."], "values": {"formation_energy_eV_per_atom": -0.576, "energy_above_hull_meV_per_atom": 0, "cohesive_energy_eV_per_atom": 2.29, "band_gap_eV": 2.18, "gap_is_direct": false, "least_direct_gap_eV": 2.57, "density_g_per_cm3": 5.45, "volume_Å3_per_atom": 35.83, "magnetic_order": "none", "formation_energy_with_spin_orbit_eV_per_atom": -0.562, "band_gap_with_spin_orbit_eV": 2.11, "least_direct_gap_with_spin_orbit_eV": 2.37, "dimensions_of_bonding": 2, "is_polar": false, "nearest_neighbours_Å": {"Cd–I": 2.99, "Ge–I": 3.0}, "neighbours": {"Cd": "6 I at 2.99 Å [CdI₆ octahedron]", "Ge": "6 I at 3.00 Å [GeI₆ octahedron]", "I1": "3 Cd at 2.99 Å", "I2": "3 Cd at 2.99 Å", "I3": "3 Ge at 3.00 Å"}, "lowest_mixture_of_other_formulas": [{"formula": "CdI2", "space_group": "P6_3mc", "share_of_atoms": 0.667, "formation_energy_eV_per_atom": -0.71, "structure_is_from": "the Materials Project"}, {"formula": "GeI2", "space_group": "R-3m", "share_of_atoms": 0.333, "formation_energy_eV_per_atom": -0.307, "structure_is_from": "the Materials Project"}], "energy_above_that_mixture_meV_per_atom": 0}, "structure": {"cell": {"a": 4.238, "c": 62.205}, "sites": [["Cd", "6c", 0, 0, 0.4445], ["Ge", "3a", 0, 0, 0], ["I", "6c", 0, 0, 0.0834], ["I", "6c", 0, 0, 0.1945], ["I", "6c", 0, 0, 0.3053]], "relaxed_in": "r²SCAN+rVV10", "before_relaxation": {"source": "a calculated one, made by putting other elements into a structure from the Materials Project or the Crystallography Open Database and relaxing it with the learned potential PET-OMat", "space_group": "R-3m", "cell": {"a": 4.338, "c": 66.64}, "sites": [["Cd", "6c", 0, 0, 0.4443], ["Ge", "3a", 0, 0, 0], ["I", "6c", 0, 0, 0.0852], ["I", "6c", 0, 0, 0.1966], ["I", "6c", 0, 0, 0.3075]]}}, "notes_on_the_results": {"notes": ["The strongest bonds, judged by their lengths, form layers, and the shortest contact between those is I–I at 4.23 Å.", "Another structure of this formula, one from Alexandria in space group P-31m, lies 4 meV per atom above the crystal, which counts as a tie, and has nearly the same volume.", "No moments survive from a start with parallel spins.", "The band gap is indirect, from a point near k = (0.09, 0.09, 1.39) to the zone-boundary point k = (0, 0.5, 1). The least direct gap lies at the zone-boundary point k = (0, 0, 1.5). Here k is in the reciprocal axes of the conventional cell."]}, "run_times": {"relaxation_and_ground_state": ["Our DFT code, r²SCAN+rVV10 single point (9 atoms, 49 k-points, spin-polarised): 3 s on one H100 GPU.", "Our DFT code, r²SCAN+rVV10 single point (9 atoms, 25 k-points): 5 s on 4 vCPUs (Intel Xeon 6975P-C).", "Our DFT code, r²SCAN+rVV10 relaxation (9 atoms, 49 k-points, 7 steps): 23 s on 4 vCPUs (Intel Xeon 6975P-C).", "Our DFT code, r²SCAN+rVV10 relaxation (9 atoms, 169 k-points, 2 steps): 11 s on 16 vCPUs (Intel Xeon).", "Our DFT code, r²SCAN+rVV10 single point with band energies, 4 runs (9 atoms, 49 k-points): from 7 s (bands at 31 k-points) to 16 s (bands at 44 k-points) on 4 vCPUs, summing to 44 s.", "Our DFT code, r²SCAN+rVV10+SOC single point with band energies (9 atoms, 25 k-points, bands at 10 k-points): 14 s on 4 vCPUs (AMD EPYC 9R45).", "Together these used 8.7 vCPU-minutes and 3 s of an H100."]}}